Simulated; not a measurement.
{"material": "amorphous Al₅₆Si₂₆Hf₁₈ oxynitride with 50% N", "nominal_atomic_percent": {"Al": 23.57, "Hf": 7.58, "N": 28.96, "O": 28.96, "Si": 10.94}, "how_its_cells_were_made": "The learned potential PET-MAD-S 1.6 cooled 6 melts of about 101 atoms (starting temperature 3700 to 4400 K) at 81 to 97 K/ps, with its pressure corrected to DFT's, to 45% of their starting temperature, and then to 300 K in a few ps. VASP, in r²SCAN+rVV10 without spin, then relaxed each glass's atoms and volume at 0 K. Springs kept the hot anions from pairing. So fast a quench leaves more disorder than a real glass has, and the composition may really crystallise or unmix.", "cell": "Number 4 of 6. One cell's values scatter about the glass's.", "atoms_in_the_cell": {"Al": 23, "Hf": 8, "N": 29, "O": 29, "Si": 11}, "structure": {"method": "A learned potential's quench, last relaxed in r²SCAN+rVV10 by our DFT code.", "cubic_cell_side_angstrom": 10.441, "positions_angstrom": {"Al": [[1.35, 3.07, 9.94], [6.3, 8.86, 9.18], [6.81, 4.94, 8.37], [7.87, 1.95, 1.35], [9.32, 3.0, 4.27], [7.07, 9.47, 1.19], [0.07, 0.1, 2.11], [1.45, 4.85, 4.91], [6.8, 1.76, 8.95], [2.12, 1.65, 7.49], [9.72, 1.57, 6.98], [1.07, 8.24, 4.68], [7.1, 2.69, 5.91], [7.82, 5.6, 5.46], [4.42, 1.97, 6.49], [4.34, 8.61, 3.76], [5.95, 7.6, 6.77], [4.21, 3.03, 4.14], [1.53, 6.34, 10.22], [4.33, 0.71, 9.2], [3.12, 1.09, 1.6], [4.71, 4.88, 6.05], [3.89, 8.85, 0.77]], "Hf": [[1.61, 0.85, 4.5], [10.06, 4.94, 8.07], [3.3, 9.07, 6.91], [5.12, 3.41, 0.86], [8.54, 0.14, 3.98], [0.92, 3.11, 2.23], [8.66, 4.91, 0.87], [5.75, 6.55, 1.19]], "N": [[6.34, 0.51, 4.06], [3.21, 7.15, 10.35], [0.07, 10.28, 0.23], [8.69, 1.74, 5.51], [1.55, 1.12, 2.47], [3.15, 3.14, 7.31], [9.0, 0.17, 8.02], [1.61, 9.3, 8.4], [5.39, 3.27, 5.53], [3.42, 4.83, 4.57], [3.11, 10.41, 0.01], [8.14, 9.07, 2.6], [0.77, 6.53, 4.1], [3.61, 0.56, 7.51], [7.11, 3.61, 1.07], [5.68, 8.45, 0.42], [4.78, 8.01, 8.17], [4.52, 2.2, 2.49], [0.76, 3.15, 4.35], [4.17, 9.93, 2.42], [5.52, 5.54, 9.68], [5.15, 8.85, 5.6], [1.69, 4.71, 9.24], [0.11, 9.77, 3.97], [7.66, 6.46, 1.7], [6.28, 5.79, 6.62], [6.51, 0.76, 1.37], [9.23, 1.66, 2.62], [1.95, 4.95, 2.27]], "O": [[0.43, 6.89, 8.79], [8.38, 5.2, 9.26], [1.69, 7.75, 6.43], [8.29, 1.52, 10.04], [2.65, 9.32, 4.83], [5.87, 7.66, 3.11], [6.0, 0.13, 8.96], [6.08, 1.05, 6.59], [10.13, 2.99, 7.91], [7.9, 4.0, 4.74], [3.69, 5.72, 7.65], [9.78, 4.69, 2.63], [7.99, 6.99, 4.48], [9.11, 5.55, 6.58], [4.61, 5.05, 2.09], [9.79, 8.34, 6.85], [5.12, 2.3, 9.59], [0.25, 6.52, 1.05], [3.42, 7.24, 3.02], [8.01, 9.31, 10.1], [10.33, 3.45, 0.44], [3.43, 1.61, 4.96], [0.89, 1.03, 6.42], [1.43, 1.49, 9.1], [7.05, 3.17, 7.84], [7.32, 8.3, 7.78], [1.33, 5.03, 6.67], [7.75, 9.62, 5.76], [2.6, 2.71, 0.73]], "Si": [[4.27, 6.62, 9.07], [7.55, 7.56, 3.05], [0.72, 8.08, 7.72], [1.52, 10.35, 9.71], [5.43, 0.69, 2.66], [9.07, 0.06, 9.72], [3.32, 5.61, 3.01], [0.53, 5.9, 2.56], [2.48, 4.57, 7.76], [6.16, 10.23, 5.53], [8.52, 9.25, 7.16]]}}, "density": {"method": "The volume that VASP's r²SCAN+rVV10 gave after the learned potential's quench.", "known_error": "It was 4% from the measured density (root mean square) in 45 oxide glasses and dense films.", "g_per_cm3": 4.71}, "thermal_conductivity": {"method": "Calculated by the harmonic theory of Allen and Feldman, in r²SCAN+rVV10 without spin, by our plane-wave PAW DFT code. That relaxed the cell's atoms again at its volume, to 0.003 eV/Å, and found its force constants by perturbation theory, at 500 eV and Γ. They were interpolated to 4×4×4 wavevectors, with the long-ranged forces of the Born charges. A mode's diffusivity sums its couplings to the others by the heat flux, and we gave that sum's delta function a Gaussian's standard deviation of 1.5 meV, which is four spacings of the lower half of the modes. The modes have Bose–Einstein statistics, and the structure is frozen at every temperature. Anharmonicity, the long free paths of sound waves, any electrons' heat and a film's interfaces are left out.", "known_error": "It usually reads low, and it failed its check on films. For about 55 bulk oxide glasses at room temperature, it gave a median 0.8 of the measured value, and 0.65 to 1.1 for eight in ten. About a quarter of those were measured as diffusivities, which we multiplied by our own heat capacities. For 19 oxide and nitride films the median was 0.8 too, but that range was 0.5 to 1.6, and it predicted the changes between one laboratory's films no better than assuming none. In–Zn and In–Ga–Zn oxides read 0.45 to 0.75, and no oxide of Hf or Zr could be checked. Other temperatures are nearly unchecked, and the cold values can be much lower still, as Si₃N₄'s was at 100 K.", "at_300_k_w_per_m_k": 0.991, "along_x_y_and_z_at_300_k_w_per_m_k": [1.03, 0.925, 1.02], "by_temperature_w_per_m_k": {"100 K": 0.384, "150 K": 0.597, "200 K": 0.767, "250 K": 0.895, "300 K": 0.991, "400 K": 1.12, "500 K": 1.19, "600 K": 1.23}}, "dielectric_response": {"method": "Perturbation theory in r²SCAN+rVV10 by our DFT code, on a shifted 2×2×2 mesh, with the ions' part from the harmonic modes at Γ. One soft mode can dominate that part in a cell.", "known_error": "These weren't themselves checked against measurements. In 356 oxide cells both constants were a median 2% above those of a method in VASP, whose static constant erred by about 25% against measured oxides. That one was 1.6 to 1.8 times too high for five of nine films with much La or Zr, and only 0.4 to 0.6 of the four highest measured constants, those of Nb₂O₅, SrTa₂O₆, LaLuO₃ and a bismuth borate.", "electronic_dielectric_constant": 3.98, "static_dielectric_constant": 14.0, "mean_born_charges_e": {"Al": 2.81, "Hf": 4.52, "N": -2.53, "O": -2.17, "Si": 3.21}}, "run_times": ["r²SCAN+rVV10 relaxation, perturbation theory with a field and Allen–Feldman sums in our DFT code (100 atoms): 432 s on 16 vCPUs (AMD EPYC)."]}